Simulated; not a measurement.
{"formula": "LiTlBaBr4", "space_group": "P2_1/m", "property": "relaxed structure and formation energy", "method": {"name": "r²SCAN+rVV10", "program": "our DFT code"}, "notes": ["A learned potential took the relaxation's first steps, and DFT finished it. No distortion of lower symmetry was looked for, except any that an order of spins or orbitals brings, so the crystal may be unstable against one.", "The values with spin–orbit coupling rest on a further run, with no atom moved. All the others leave it out. In our tests on six compounds, our DFT code and VASP differed by 0.01 eV per atom on average in the coupling's effect on the formation energy.", "The hull is built from a list of measured and predicted phases of these elements, in the same method. Most of those were relaxed by a learned potential and then loosely by DFT, which in a few left the potential's cell as it was.", "Without spin–orbit coupling, which lowers free atoms of Tl, Pb, Bi and Po, the cohesive energy is too high.", "A label such as Br1 counts that element's sites, in the structure's order.", "Our list of phases has no other structure of this formula, so none was compared.", "Without spin–orbit coupling, the gap in r²SCAN+rVV10 of a halide of Tl or Pb is typically about 10% too narrow.", "With spin–orbit coupling a gap in r²SCAN+rVV10 is usually too narrow, so it needn't be nearer the real one than the gap without."], "structure": {"cell": {"a": 7.304, "b": 7.184, "c": 8.988, "beta": 108.52}, "sites": [["Li", "2e", 0.2144, 0.25, 0.2897], ["Tl", "2e", 0.7313, 0.25, 0.9355], ["Ba", "2e", 0.7672, 0.25, 0.4443], ["Br", "2e", 0.4029, 0.25, 0.5774], ["Br", "2e", 0.418, 0.25, 0.1204], ["Br", "4f", 0.0163, 0.006, 0.7484]], "relaxed_in": "r²SCAN+rVV10", "before_relaxation": {"source": "a calculated one from the Alexandria database", "space_group": "P2_1/m", "cell": {"a": 7.538, "b": 7.404, "c": 9.198, "beta": 107.94}, "sites": [["Li", "2e", 0.2232, 0.25, 0.2977], ["Tl", "2e", 0.7255, 0.25, 0.9356], ["Ba", "2e", 0.7702, 0.25, 0.4439], ["Br", "2e", 0.4169, 0.25, 0.5788], ["Br", "2e", 0.4271, 0.25, 0.1294], ["Br", "4f", 0.0053, 0.0027, 0.7393]]}}, "values": {"formation_energy_eV_per_atom": -1.812, "energy_above_hull_meV_per_atom": 53, "cohesive_energy_eV_per_atom": 3.54, "band_gap_eV": 4.44, "gap_is_direct": false, "least_direct_gap_eV": 4.45, "density_g_per_cm3": 4.96, "volume_Å3_per_atom": 31.94, "magnetic_order": "none", "formation_energy_with_spin_orbit_eV_per_atom": -1.783, "band_gap_with_spin_orbit_eV": 3.99, "least_direct_gap_with_spin_orbit_eV": 4.07, "dimensions_of_bonding": 3, "is_polar": false, "nearest_neighbours_Å": {"Li–Br": 2.44, "Ba–Br": 3.2, "Tl–Br": 3.23}, "neighbours": {"Li": "4 Br (3 at 2.44 and 1 at 2.51 Å) [LiBr₄ tetrahedron, angles 98 to 116°]", "Tl": "8 Br at 3.23 to 3.74 Å", "Ba": "8 Br (6 at 3.20 to 3.27 and 2 at 3.79 Å) [1 more Br at 4.41 Å]", "Br1": "1 Li at 2.51 Å, 3 Ba (1 at 3.25 and 2 at 3.79 Å) and 1 Tl at 3.35 Å", "Br2": "1 Li at 2.44 Å, 1 Ba at 3.20 Å and 3 Tl (1 at 3.23 and 2 at 3.74 Å)", "Br3": "1 Li at 2.44 Å, 2 Ba at 3.26 and 3.27 Å and 2 Tl at 3.39 and 3.53 Å"}, "shortest_distances_of_other_pairs_Å": {"Li–Ba": 3.83, "Li–Tl": 3.93}, "lowest_mixture_of_other_formulas": [{"formula": "BaBr2", "space_group": "Pnma", "share_of_atoms": 0.429, "formation_energy_eV_per_atom": -2.556, "structure_is_from": "the Materials Project"}, {"formula": "LiBr", "space_group": "Fm-3m", "share_of_atoms": 0.286, "formation_energy_eV_per_atom": -1.736, "structure_is_from": "the Materials Project"}, {"formula": "TlBr", "space_group": "Pm-3m", "share_of_atoms": 0.286, "formation_energy_eV_per_atom": -0.954, "structure_is_from": "the Materials Project"}], "energy_above_that_mixture_meV_per_atom": 53}, "notes_on_the_results": {"notes": ["Through its 4 Br, Li shares edges with 3 Tl and 4 Ba, and corners with 2 Tl. Through its 8 Br, Tl shares faces with 2 Ba, edges with 3 Li, 4 Tl and 2 Ba, and corners with 2 Li, 2 Tl and 4 Ba. Through its 8 Br, Ba shares faces with 2 Tl, edges with 4 Li, 2 Tl and 4 Ba, and corners with 4 Tl and 2 Ba.", "The formation energy is relative to bcc Li, hcp Tl, bcc Ba and solid Br₂.", "No moments survive from a start with parallel spins.", "The band gap is indirect, from Γ to a point near k = (0.5, 0.38, 0). The least direct gap lies at the zone-boundary point k = (0, 0, 0.5). Here k is in the reciprocal axes of the conventional cell."], "on_the_method": {"known_error": "On compounds with a large volume per atom in our tests, it missed measured formation enthalpies by 0.06 eV per atom and volumes by 1.7% on average. Its competing phases and elements may have used any of our builds. Put on one zero, their energies agreed within 0.13 meV per atom in nine of ten, but about one magnetic run in fifty ended in another state."}}, "run_times": {"relaxation_and_ground_state": ["The learned potential PET-MAD, first guess at the structure, which DFT may not use (14 atoms): 12 s on 4 vCPUs (AMD EPYC).", "Our DFT code, r²SCAN+rVV10 single point, 2 runs (14 atoms): 11 s (18 k-points) and 15 s (24 k-points, spin-polarised) on 4 vCPUs (Intel Xeon).", "Our DFT code, r²SCAN+rVV10 relaxation, 2 runs (14 atoms): 14 s (24 k-points, 7 steps) and 16 s (90 k-points, 2 steps) on 16 vCPUs (Intel Xeon).", "Our DFT code, r²SCAN+rVV10 single point with band energies, 4 runs (14 atoms, 24 k-points): from 6 s (bands at 74 k-points) to 11 s (bands at 15 k-points) on 16 vCPUs, summing to 36 s.", "Our DFT code, r²SCAN+rVV10+SOC single point with band energies, 2 runs (14 atoms, 18 k-points): 14 s (bands at 12 k-points) and 19 s (with a search for the band edges over many further k-points) on 16 vCPUs (Intel Xeon).", "Together these used 29 vCPU-minutes."]}}